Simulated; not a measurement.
{"formula": "Ti2VZnN", "space_group": "P4/mmm", "property": "plasma frequency and Fermi velocity", "method": {"name": "r²SCAN", "program": "The DFT code and BoltzTraP2 26.3.1", "known_error": "In our tests on 28 metals, its plasma frequencies missed the measured ones by 13% in the median and were mostly too high, most of all in the magnets Fe and FeSn, at 1.7 and 2.6 times the measured."}, "notes": ["BoltzTraP2 interpolated the bands from 942 irreducible k-points. The sums over the Fermi surface are at 300 K, without spin–orbit coupling. The plasma frequency is Drude's, unscreened. All electrons are taken to have one mean free path λ, which isn't calculated. Correlations that make electrons heavier are left out.", "These are the figures of the magnetic order that is given, and can change much with that order."], "caution": "Some of these results are doubtful; see the notes after them.", "structure": {"cell": {"a": 4.115, "c": 3.902}, "sites": [["Ti", "2e", 0, 0.5, 0.5], ["V", "1a", 0, 0, 0], ["Zn", "1c", 0.5, 0.5, 0], ["N", "1b", 0, 0, 0.5]], "relaxed_in": "r²SCAN", "starting_structure": "a calculated one from the Alexandria database"}, "values": {"plasma_frequency_eV": 1.14, "rms_fermi_velocity_1e5_m_per_s": 1.64, "resistivity_times_mean_free_path_1e-16_ohm_m2": 65.7, "lowest_plasma_frequency_eV": 1.11, "highest_plasma_frequency_eV": 1.21, "resistivity_times_mean_free_path_along_best_axis_1e-16_ohm_m2": 56.7, "resistivity_times_mean_free_path_along_worst_axis_1e-16_ohm_m2": 71.5}, "ground_state": {"method": "r²SCAN", "program": "dft", "energy_above_hull_meV_per_atom": 40, "magnetic_order": "antiferromagnetic"}, "notes_on_the_results": {"notes": ["The plasma frequency is 1.11 eV in the ab plane and 1.21 along c, with a root mean square of 1.14. On their own k-mesh, these sums have 0.25 states per eV and atom at the Fermi level.", "The resistivity times λ is 71.5 × 10⁻¹⁶ Ω m² in the ab plane and 56.7 along c, with a harmonic mean of 65.7.", "In this method it has few carriers, whose number rests on a slight overlap of the bands, so these figures are only rough.", "The remaining notes are on the crystal's structure and ground state.", "Only some starts reach its moments, and DFT often gives such a metal moments that the real one lacks, so this one's may not be real."]}, "run_times": {"this_property": ["r²SCAN single point with band energies, 7 runs (10 atoms, 648 k-points, spin-polarised): from 18 s (bands at 65 k-points) to 48 s (bands at 320 k-points) on 16 vCPUs, summing to 3.2 min.", "BoltzTraP2, band interpolation and Boltzmann transport, 4 runs (10 atoms, 14 bands): from 4 s (65 irreducible k-points) to 13 s (942 irreducible k-points) on 4 vCPUs (AMD EPYC), summing to 29 s.", "Together these used 53 vCPU-minutes."]}}